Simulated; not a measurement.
{"film": "hydrogenated amorphous silicon carbide (SiC:H) with 42% H", "gas": "HBr", "bond": "Si–CH₃", "reaction": "Si–CH₃ + HBr → Si–Br + CH₄", "method": "Plane-wave PAW DFT in VASP 6.6.1, at Γ, in fixed periodic cells with one molecule and no spin. The learned potential PET-MAD, with D3(BJ), proposed paths from each bond's roomiest sides, chose the bonds that DFT repeats, and chose the optimiser's steps. r²SCAN+rVV10 converged every minimum and saddle on its own forces at 400 eV, and relaxed down both sides of each saddle. Vibrations, and the energies that an outcome or a doubt quotes, are also at those settings. The other energies are single points at those structures, at 600 eV and with harder PAW datasets for most non-metals, in r²SCAN+rVV10, r²SCAN, rev-vdW-DF2 and PBE0-D3(BJ), of which the last three may prefer other structures. The top and the products were also tried as a triplet and with opposed spins, in r²SCAN+rVV10.", "cells": "The film is modelled by 5 periodic cells, with no surface, which were chosen from 12 for a low energy and a wide gap. Each was built from chosen groups, with no dangling bond, by Wooten, Winer and Weaire's bond switching on our own rough springs, at a chosen 1.95 g/cm³, so its chemistry is assumed, and a deposited film has more defects. The learned potential PET-MAD-S 1.6 then relaxed each, with or without a brief anneal, and kept whichever of 70 or more local disturbances lowered it, and r²SCAN+rVV10 relaxed it to zero stress. This record uses 5 of them, with their atoms relaxed again in VASP.", "atoms_in_a_cell": {"Si": 40, "C": 44, "H": 60}, "check_against_measurements": "These reactions missed our check against the literature, which is thin, and covers only H₂O and H₂ at Si–O, Ge–O, Si–Si and Si–N. With zero-point energies, r²SCAN+rVV10's lowest energies of reaction were 0.5 to 1.6 eV under four measured enthalpies, in silica, a sodium silicate and amorphous silicon, with one sign right. That mean error of 1.1 eV, or 530% of their size, misses both our first mark of 35% and the looser 0.3 eV that replaced it. Looking afterwards, we found each measured value between our lowest and typical ones, so these quickly made cells' most strained bonds are probably weaker than those that such measurements see. Only two of three measured orders were right, as H₂ came out harder to free from silicon than from its nitride. Two barriers met their mark of 25% on average, which says little: H₂'s release from silicon was 36% too high, and SiO₂'s typical barrier for H₂O matched a value that a model only extrapolates from the growth of cracks.", "known_errors": "In 14 such reactions of small molecules, all four functionals put the top too low against CCSD(T), by 0.16 to 0.23 eV on average (12 to 18%). So their agreement doesn't bound the error, and a rate may be 10³ to 10⁴ times too high at 25 °C, though tunnelling would raise the true one. Their energies of reaction were 0.03 to 0.05 eV off (4 to 8%). At 26 bonds in films, none of them a sulphide or selenide, our second DFT code agreed in r²SCAN+rVV10 to about 0.01 eV (1 to 2%). So did a 2×2×2 mesh, but for In₂O₃ and silicon's Si–Si, where it was 0.05 to 0.08 eV higher (3 to 13%). The search can miss the molecule's lowest pose near a bond, which leaves a barrier too low. The rest is by the learned potential. In a cell twice as wide, tops moved by 0.05 eV on average (3%) and products by 0.08 eV (13%), mostly down. The choice of random bonds leaves a typical value unsure by about 0.2 eV (11% of a top, and 27% of an energy of reaction), and a lowest value depends on these cells' few most strained bonds. In eight cases of silicon's compounds with no metal, a search with twice the effort moved no lowest or median top or energy of reaction by over 0.07 eV (7% of their mean size).", "definitions": "The molecule H–Y splits across one of the film's bonds M–X, to give M–Y and X–H. Here M is Si, X is C, and Y is the molecule's Br. Energies over the free gas include the strain of making room in a cell of fixed volume, which a surface would spare, and which can outweigh the bonds' own energies in a dense film or for a large molecule. The molecule reacts alone, inside the film. A second molecule, a surface, a charge or a radical can lower the barrier greatly. Other reactions, as where H goes to an atom that isn't bonded to M, weren't searched, and may be easier or end lower. These products too may lie lower once they have moved further apart. The top is the path's highest saddle, and the barrier counts from the lowest minimum found before it, which is usually the intact molecule near the bond or bound to M. Its way through the film to that minimum isn't included, and may be the slower step. The potential also proposed other forms of the molecule and of the products near the path's two ends, and the ways between those and the path weren't followed. The energy of reaction is that of the products' lowest form found, with the molecule that leaves taken to the gas. Where the film relaxed lower once the gas was taken away, energies count from that. Rates are for one bond, by harmonic transition-state theory, with no tunnelling or back reaction. Only the molecule, M, X and X's own H vibrate, none more softly than 60 cm⁻¹. A prefactor goes with the barrier as given, and so holds the zero-point term. The rate at 1 bar is the rate once there times the chance that a molecule is there, in equilibrium with an ideal gas, and free energies have each gas at 1 bar. The film needn't last at these temperatures.", "search": "The cells have 10 such bonds. The potential searched 10 at random. At the random ones it found a saddle at 10. Those counts aren't DFT's.", "summary_eV": {"the lowest top over the free gas": {"r²SCAN+rVV10": 0.75, "r²SCAN": 1.09, "rev-vdW-DF2": 0.77, "PBE0-D3(BJ)": 0.7, "note": "The path's stretches weren't all joined by saddles' own descents, so it may have a further hump."}, "the barrier at the bond with the lowest top": {"r²SCAN+rVV10": 0.76, "r²SCAN": 0.77, "rev-vdW-DF2": 0.73, "PBE0-D3(BJ)": 0.82, "note": "The path's stretches weren't all joined by saddles' own descents, so it may have a further hump."}, "the lowest energy of reaction": {"r²SCAN+rVV10": -1.34, "r²SCAN": -1.3, "rev-vdW-DF2": -1.31, "PBE0-D3(BJ)": -1.37}, "a typical top over the free gas": {"r²SCAN+rVV10": 1.53, "r²SCAN": 1.89, "rev-vdW-DF2": 1.48, "PBE0-D3(BJ)": 1.43, "note": "It's over 3 bonds."}, "a typical barrier": {"r²SCAN+rVV10": 1.42, "r²SCAN": 1.44, "rev-vdW-DF2": 1.34, "PBE0-D3(BJ)": 1.43, "note": "It's over 3 bonds."}, "a typical energy of reaction": {"r²SCAN+rVV10": -1.24, "r²SCAN": -1.19, "rev-vdW-DF2": -1.22, "PBE0-D3(BJ)": -1.28, "note": "It's over 3 bonds."}}, "methods_agree_on": {"the sign of the lowest energy of reaction": true, "the sign of a typical energy of reaction": true, "the order of the bonds' tops": false, "the order of their energies of reaction": true}, "bonds": [{"cell": 2, "atoms_M_and_X": [3, 84], "chosen_for": "a low top", "outcome": "The path has one saddle. The barrier counts from another minimum of the molecule's, which lies 0.18 eV under the path's start.", "over_the_free_gas_and_the_bare_film_eV": {"before the top": {"r²SCAN+rVV10": 0.58, "r²SCAN": 0.94, "rev-vdW-DF2": 0.63, "PBE0-D3(BJ)": 0.39}, "top": {"r²SCAN+rVV10": 1.28, "r²SCAN": 1.65, "rev-vdW-DF2": 1.28, "PBE0-D3(BJ)": 1.16}, "products": {"r²SCAN+rVV10": -1.26, "r²SCAN": -1.21, "rev-vdW-DF2": -1.23, "PBE0-D3(BJ)": -1.31}}, "barrier_eV": {"r²SCAN+rVV10": 0.7, "r²SCAN": 0.71, "rev-vdW-DF2": 0.65, "PBE0-D3(BJ)": 0.77}, "r²SCAN+rVV10": {"zero-point_energies_to_add_eV": {"before the top": 0.08, "top": 0.02, "products": 0.07}, "top's_imaginary_wavenumber_with_the_rest_of_the_film_held_per_cm": 490, "bare_film": {"M's_neighbours_Å": "C 1.86, C 1.88, C 1.88, C 1.90", "X's_neighbours_Å": "H 1.09, H 1.10, H 1.10, Si 1.88", "angles_at_X_from_M_degrees": [106, 108, 120], "distances_Å": {"M–X": 1.88}, "Bader_charges": {"M": 2.78, "X": -0.73}, "gap_at_Γ_eV": {"r²SCAN+rVV10": 3.07, "PBE0-D3(BJ)": 4.47}}, "before the top": {"distances_Å": {"M–X": 1.89, "M–Y": 3.65, "Y–H": 1.45, "X–H": 2.79}, "Bader_charges": {"M": 2.78, "X": -0.72, "Y": -0.16, "H": 0.16}, "Y's_neighbours_Å": "H 1.45", "gap_at_Γ_eV": {"r²SCAN+rVV10": 3.07, "PBE0-D3(BJ)": 4.46}}, "top": {"distances_Å": {"M–X": 2.12, "M–Y": 3.61, "Y–H": 1.87, "X–H": 1.27}, "Bader_charges": {"M": 2.74, "X": -0.67, "Y": -0.58, "H": 0.26}, "gap_at_Γ_eV": {"r²SCAN+rVV10": 2.96, "PBE0-D3(BJ)": 4.37}}, "products": {"distances_Å": {"M–Y": 2.28}, "Bader_charges": {"M": 2.73, "Y": -0.69}, "Y's_neighbours_Å": "Si 2.28", "gap_at_Γ_eV": {"r²SCAN+rVV10": 3.0, "PBE0-D3(BJ)": 4.42}}, "atoms_about_M_at_the_top_Å": "Si(M) 0.00 0.00 0.00; C 1.01 -0.10 -1.52; C 0.23 1.66 0.78; C -1.80 -0.46 -0.06; H(H) 1.13 -0.63 1.59; C(X) 0.98 -1.67 0.87; H 0.31 -2.16 0.15; H 1.29 1.84 0.99; H -0.27 1.74 1.75; H 1.67 -0.98 -1.56; H 2.00 -1.77 0.50; Si -2.14 -1.26 1.64; H 0.85 -2.24 1.79; H -0.24 -0.56 3.19; H 3.18 0.76 0.30; Br(Y) 1.87 0.23 3.08; C -1.27 -0.93 3.30; H -0.40 -3.66 2.07; H 0.83 2.90 3.32; H 3.33 2.50 1.90; H 4.30 -0.73 2.51; H 1.86 1.37 5.70; H 3.01 0.16 5.55", "rates": {"25 °C": {"log10_prefactor_per_s": 13.6, "log10_rate_once_there_per_s": 1.8, "log10_rate_at_1_bar_per_s": -17.1, "its_range_over_the_methods": [-23.5, -15.1], "free_energy_of_reaction_eV": -1.15}, "400 °C": {"log10_prefactor_per_s": 13.2, "log10_rate_once_there_per_s": 8.0, "log10_rate_at_1_bar_per_s": -4.9, "its_range_over_the_methods": [-7.7, -4.0], "free_energy_of_reaction_eV": -1.12}, "900 °C": {"log10_prefactor_per_s": 13.1, "log10_rate_once_there_per_s": 10.1, "log10_rate_at_1_bar_per_s": -0.6, "its_range_over_the_methods": [-2.2, -0.1], "free_energy_of_reaction_eV": -1.06}}}}, {"cell": 3, "atoms_M_and_X": [9, 83], "chosen_for": "a low top", "outcome": "The path has one saddle. The barrier counts from another minimum of the molecule's, which lies 0.07 eV under the path's start. That minimum was found close by in another search, which may not be among these runs.", "over_the_free_gas_and_the_bare_film_eV": {"before the top": {"r²SCAN+rVV10": -0.01, "r²SCAN": 0.32, "rev-vdW-DF2": 0.04, "PBE0-D3(BJ)": -0.12}, "top": {"r²SCAN+rVV10": 0.75, "r²SCAN": 1.09, "rev-vdW-DF2": 0.77, "PBE0-D3(BJ)": 0.7}, "products": {"r²SCAN+rVV10": -1.24, "r²SCAN": -1.2, "rev-vdW-DF2": -1.19, "PBE0-D3(BJ)": -1.26}}, "barrier_eV": {"r²SCAN+rVV10": 0.76, "r²SCAN": 0.77, "rev-vdW-DF2": 0.73, "PBE0-D3(BJ)": 0.82}, "r²SCAN+rVV10": {"zero-point_energies_to_add_eV": {"before the top": 0.05, "top": 0.04, "products": 0.08}, "top's_imaginary_wavenumber_with_the_rest_of_the_film_held_per_cm": 121, "bare_film": {"M's_neighbours_Å": "H 1.50, C 1.87, C 1.91, C 1.91", "X's_neighbours_Å": "H 1.09, H 1.10, H 1.10, Si 1.87", "angles_at_X_from_M_degrees": [107, 112, 114], "distances_Å": {"M–X": 1.87}, "Bader_charges": {"M": 2.7, "X": -0.74}, "gap_at_Γ_eV": {"r²SCAN+rVV10": 2.92, "PBE0-D3(BJ)": 4.32}}, "before the top": {"distances_Å": {"M–X": 1.88, "M–Y": 3.3, "Y–H": 1.47, "X–H": 4.6}, "Bader_charges": {"M": 2.71, "X": -0.74, "Y": -0.23, "H": 0.2}, "Y's_neighbours_Å": "H 1.47", "gap_at_Γ_eV": {"r²SCAN+rVV10": 2.94, "PBE0-D3(BJ)": 4.34}}, "top": {"distances_Å": {"M–X": 2.16, "M–Y": 3.27, "Y–H": 1.96, "X–H": 1.21}, "Bader_charges": {"M": 2.65, "X": -0.54, "Y": -0.65, "H": 0.23}, "gap_at_Γ_eV": {"r²SCAN+rVV10": 2.74, "PBE0-D3(BJ)": 4.15}}, "products": {"distances_Å": {"M–Y": 2.26}, "Bader_charges": {"M": 2.64, "Y": -0.71}, "Y's_neighbours_Å": "Si 2.26", "gap_at_Γ_eV": {"r²SCAN+rVV10": 2.89, "PBE0-D3(BJ)": 4.29}}, "atoms_about_M_at_the_top_Å": "Si(M) 0.00 0.00 0.00; H 1.38 -0.51 0.02; C -1.11 -1.26 0.79; C -0.63 0.74 -1.60; H(H) 1.02 1.60 0.45; H -0.75 1.19 1.60; C(X) 0.15 1.74 1.27; H 0.22 0.79 -2.29; H -0.95 1.78 -1.41; Si -0.94 -2.60 -0.57; H 0.52 -2.73 -0.70; H -0.21 2.71 0.95; H 0.79 1.80 2.16; Br(Y) 2.54 1.93 -0.74; H -0.16 0.23 3.59; H -2.30 1.38 2.58; H 2.98 3.30 1.95; H 4.74 1.39 0.48; H 2.42 4.57 -1.07; H 3.21 2.89 -3.08", "rates": {"25 °C": {"log10_prefactor_per_s": 13.2, "log10_rate_once_there_per_s": 0.4, "log10_rate_at_1_bar_per_s": -7.7, "its_range_over_the_methods": [-13.5, -6.9], "free_energy_of_reaction_eV": -1.13}, "400 °C": {"log10_prefactor_per_s": 13.3, "log10_rate_once_there_per_s": 7.6, "log10_rate_at_1_bar_per_s": -0.2, "its_range_over_the_methods": [-2.7, 0.2], "free_energy_of_reaction_eV": -1.09}, "900 °C": {"log10_prefactor_per_s": 13.3, "log10_rate_once_there_per_s": 10.0, "log10_rate_at_1_bar_per_s": 2.6, "its_range_over_the_methods": [1.1, 2.8], "free_energy_of_reaction_eV": -1.01}}}, "doubts": ["Some of these results are doubtful; see the notes after them."], "notes_on_the_results": {"doubts": ["The path's stretches weren't all joined by saddles' own descents, so it may have a further hump."]}}, {"cell": 3, "atoms_M_and_X": [36, 84], "chosen_for": "low products", "outcome": "The path has 2 saddles. The barrier counts from another minimum of the molecule's, which lies 1.33 eV under the path's start.", "over_the_free_gas_and_the_bare_film_eV": {"before the top": {"r²SCAN+rVV10": -0.3, "r²SCAN": 0.04, "rev-vdW-DF2": -0.27, "PBE0-D3(BJ)": -0.37}, "top": {"r²SCAN+rVV10": 1.62, "r²SCAN": 1.96, "rev-vdW-DF2": 1.61, "PBE0-D3(BJ)": 1.52}, "products": {"r²SCAN+rVV10": -1.34, "r²SCAN": -1.3, "rev-vdW-DF2": -1.31, "PBE0-D3(BJ)": -1.37}}, "barrier_eV": {"r²SCAN+rVV10": 1.91, "r²SCAN": 1.92, "rev-vdW-DF2": 1.88, "PBE0-D3(BJ)": 1.89}, "r²SCAN+rVV10": {"zero-point_energies_to_add_eV": {"before the top": 0.04, "top": 0.03, "products": 0.07}, "top's_imaginary_wavenumber_with_the_rest_of_the_film_held_per_cm": 605, "each_step's_start,_saddle_and_end_over_the_path's_start,_at_the_search's_settings,_eV": [[0.0, 0.59, -0.9], [-0.9, -0.05, -2.4]], "bare_film": {"M's_neighbours_Å": "C 1.84, C 1.87, C 1.88, C 1.89", "X's_neighbours_Å": "H 1.09, H 1.10, H 1.10, Si 1.89", "angles_at_X_from_M_degrees": [104, 109, 122], "distances_Å": {"M–X": 1.89}, "Bader_charges": {"M": 2.79, "X": -0.72}, "gap_at_Γ_eV": {"r²SCAN+rVV10": 2.92, "PBE0-D3(BJ)": 4.32}}, "before the top": {"distances_Å": {"M–X": 1.89, "M–Y": 5.86, "Y–H": 1.48, "X–H": 3.97}, "Bader_charges": {"M": 2.78, "X": -0.74, "Y": -0.25, "H": 0.2}, "Y's_neighbours_Å": "H 1.48", "gap_at_Γ_eV": {"r²SCAN+rVV10": 2.92, "PBE0-D3(BJ)": 4.31}}, "top": {"distances_Å": {"M–X": 2.12, "M–Y": 3.81, "Y–H": 1.83, "X–H": 1.28}, "Bader_charges": {"M": 2.72, "X": -0.64, "Y": -0.56, "H": 0.25}, "gap_at_Γ_eV": {"r²SCAN+rVV10": 2.96, "PBE0-D3(BJ)": 4.35}}, "products": {"distances_Å": {"M–Y": 2.31}, "Bader_charges": {"M": 2.72, "Y": -0.7}, "Y's_neighbours_Å": "Si 2.31", "gap_at_Γ_eV": {"r²SCAN+rVV10": 2.93, "PBE0-D3(BJ)": 4.33}}, "atoms_about_M_at_the_top_Å": "Si(M) 0.00 0.00 0.00; C 1.09 -0.25 -1.43; C 0.97 -0.20 1.55; C -0.74 1.68 0.23; H(H) -0.98 -1.86 -0.18; C(X) -1.58 -1.04 -0.95; H -1.75 0.01 -1.24; H 0.15 2.32 0.10; H 1.86 -0.97 -1.13; H -1.39 1.95 -0.61; H 0.60 -0.65 -2.32; H -1.27 -1.56 -1.86; Si -0.44 -0.22 2.88; H -2.54 -1.41 -0.61; H -1.87 -1.88 1.66; C -2.10 -1.03 2.32; H -1.79 1.36 -2.43; H 0.28 -3.16 1.90; Br(Y) -1.08 -3.65 0.16; H -3.84 -0.15 -0.68; H 1.42 -4.95 -0.25; H -2.48 -5.47 -0.74", "rates": {"25 °C": {"log10_prefactor_per_s": 12.3, "log10_rate_once_there_per_s": -20.0, "log10_rate_at_1_bar_per_s": -22.9, "its_range_over_the_methods": [-28.8, -21.4], "free_energy_of_reaction_eV": -1.24}, "400 °C": {"log10_prefactor_per_s": 12.2, "log10_rate_once_there_per_s": -2.1, "log10_rate_at_1_bar_per_s": -7.4, "its_range_over_the_methods": [-10.0, -6.7], "free_energy_of_reaction_eV": -1.21}, "900 °C": {"log10_prefactor_per_s": 12.2, "log10_rate_once_there_per_s": 4.0, "log10_rate_at_1_bar_per_s": -2.0, "its_range_over_the_methods": [-3.5, -1.6], "free_energy_of_reaction_eV": -1.14}}}, "doubts": ["Some of these results are doubtful; see the notes after them."], "notes_on_the_results": {"doubts": ["The path's stretches weren't all joined by saddles' own descents, so it may have a further hump."]}}, {"cell": 4, "atoms_M_and_X": [10, 83], "chosen_for": "being typical", "outcome": "The path has one saddle. The barrier counts from another minimum of the molecule's, which lies 0.15 eV under the path's start.", "over_the_free_gas_and_the_bare_film_eV": {"before the top": {"r²SCAN+rVV10": 0.8, "r²SCAN": 1.16, "rev-vdW-DF2": 0.85, "PBE0-D3(BJ)": 0.66}, "top": {"r²SCAN+rVV10": 1.55, "r²SCAN": 1.91, "rev-vdW-DF2": 1.55, "PBE0-D3(BJ)": 1.4}, "products": {"r²SCAN+rVV10": -1.3, "r²SCAN": -1.26, "rev-vdW-DF2": -1.27, "PBE0-D3(BJ)": -1.35}}, "barrier_eV": {"r²SCAN+rVV10": 0.75, "r²SCAN": 0.76, "rev-vdW-DF2": 0.7, "PBE0-D3(BJ)": 0.74}, "r²SCAN+rVV10": {"zero-point_energies_to_add_eV": {"before the top": 0.06, "top": 0.03, "products": 0.08}, "top's_imaginary_wavenumber_with_the_rest_of_the_film_held_per_cm": 323, "bare_film": {"M's_neighbours_Å": "C 1.89, C 1.92, C 1.93, C 1.93", "X's_neighbours_Å": "H 1.09, H 1.10, H 1.10, Si 1.89", "angles_at_X_from_M_degrees": [111, 111, 112], "distances_Å": {"M–X": 1.89}, "Bader_charges": {"M": 2.72, "X": -0.7}, "gap_at_Γ_eV": {"r²SCAN+rVV10": 3.24, "PBE0-D3(BJ)": 4.67}}, "before the top": {"distances_Å": {"M–X": 1.88, "M–Y": 3.98, "Y–H": 1.51, "X–H": 3.92}, "Bader_charges": {"M": 2.73, "X": -0.71, "Y": -0.3, "H": 0.21}, "Y's_neighbours_Å": "H 1.51", "gap_at_Γ_eV": {"r²SCAN+rVV10": 3.26, "PBE0-D3(BJ)": 4.68}}, "top": {"distances_Å": {"M–X": 2.11, "M–Y": 3.75, "Y–H": 1.9, "X–H": 1.22}, "Bader_charges": {"M": 2.68, "X": -0.68, "Y": -0.59, "H": 0.26}, "gap_at_Γ_eV": {"r²SCAN+rVV10": 3.21, "PBE0-D3(BJ)": 4.63}}, "products": {"distances_Å": {"M–Y": 2.28}, "Bader_charges": {"M": 2.66, "Y": -0.7}, "Y's_neighbours_Å": "Si 2.28", "gap_at_Γ_eV": {"r²SCAN+rVV10": 3.23, "PBE0-D3(BJ)": 4.66}}, "atoms_about_M_at_the_top_Å": "Si(M) 0.00 0.00 0.00; C -0.30 -0.26 -1.84; C -0.85 1.60 0.53; C 1.81 -0.38 0.42; H(H) -0.32 -1.56 1.35; C(X) -1.38 -1.41 0.75; H -1.98 -0.73 0.13; H 1.38 1.31 -1.10; H 0.19 0.60 -2.29; H -1.92 1.36 0.67; H 1.80 -1.04 1.31; H 2.30 0.54 0.74; H 0.73 -2.53 -0.46; H -1.44 -2.39 0.26; H 0.82 0.08 2.73; H -1.93 -1.41 1.70; C 1.20 2.37 -1.29; Si -0.69 2.68 -1.09; H -2.88 -0.25 -1.08; Br(Y) 0.63 -2.65 2.58; H 0.13 -4.43 0.58; H 3.00 -3.07 1.88; H 1.42 -1.46 4.77; H -0.21 -4.92 2.40; H 1.13 -3.09 4.93", "rates": {"25 °C": {"log10_prefactor_per_s": 13.5, "log10_rate_once_there_per_s": 0.8, "log10_rate_at_1_bar_per_s": -21.7, "its_range_over_the_methods": [-27.8, -19.2], "free_energy_of_reaction_eV": -1.18}, "400 °C": {"log10_prefactor_per_s": 13.4, "log10_rate_once_there_per_s": 7.7, "log10_rate_at_1_bar_per_s": -6.8, "its_range_over_the_methods": [-9.5, -5.7], "free_energy_of_reaction_eV": -1.13}, "900 °C": {"log10_prefactor_per_s": 13.3, "log10_rate_once_there_per_s": 10.1, "log10_rate_at_1_bar_per_s": -1.6, "its_range_over_the_methods": [-3.2, -1.0], "free_energy_of_reaction_eV": -1.04}}}}, {"cell": 4, "atoms_M_and_X": [27, 84], "chosen_for": "being typical", "outcome": "The path has 2 saddles. With the rest of the film held, the reacting atoms have no unstable vibration at the top, so their softest stands in for it, and any rate is rougher.", "over_the_free_gas_and_the_bare_film_eV": {"before the top": {"r²SCAN+rVV10": -0.56, "r²SCAN": -0.23, "rev-vdW-DF2": -0.58, "PBE0-D3(BJ)": -0.61}, "top": {"r²SCAN+rVV10": 1.39, "r²SCAN": 1.76, "rev-vdW-DF2": 1.37, "PBE0-D3(BJ)": 1.22}, "products": {"r²SCAN+rVV10": -1.22, "r²SCAN": -1.18, "rev-vdW-DF2": -1.2, "PBE0-D3(BJ)": -1.28}}, "barrier_eV": {"r²SCAN+rVV10": 1.95, "r²SCAN": 1.99, "rev-vdW-DF2": 1.94, "PBE0-D3(BJ)": 1.83}, "r²SCAN+rVV10": {"zero-point_energies_to_add_eV": {"before the top": 0.03, "top": 0.15, "products": 0.07}, "each_step's_start,_saddle_and_end_over_the_path's_start,_at_the_search's_settings,_eV": [[0.0, 1.91, 1.8], [1.8, 1.96, 1.34]], "bare_film": {"M's_neighbours_Å": "C 1.89, C 1.92, C 1.94, Si 2.47", "X's_neighbours_Å": "H 1.09, H 1.09, H 1.10, Si 1.89", "angles_at_X_from_M_degrees": [107, 107, 119], "distances_Å": {"M–X": 1.89}, "Bader_charges": {"M": 2.02, "X": -0.74}, "gap_at_Γ_eV": {"r²SCAN+rVV10": 3.24, "PBE0-D3(BJ)": 4.67}}, "before the top": {"distances_Å": {"M–X": 1.89, "M–Y": 6.91, "Y–H": 1.45, "X–H": 5.65}, "Bader_charges": {"M": 2.01, "X": -0.69, "Y": -0.21, "H": 0.18}, "Y's_neighbours_Å": "H 1.45", "gap_at_Γ_eV": {"r²SCAN+rVV10": 3.24, "PBE0-D3(BJ)": 4.67}}, "top": {"distances_Å": {"M–X": 2.43, "M–Y": 3.38, "Y–H": 2.47, "X–H": 1.12}, "Bader_charges": {"M": 1.69, "X": -0.05, "Y": -0.71, "H": -0.09}, "gap_at_Γ_eV": {"r²SCAN+rVV10": 2.47, "PBE0-D3(BJ)": 3.89}}, "products": {"distances_Å": {"M–Y": 2.29}, "Bader_charges": {"M": 1.85, "Y": -0.68}, "Y's_neighbours_Å": "Si 2.29", "gap_at_Γ_eV": {"r²SCAN+rVV10": 3.04, "PBE0-D3(BJ)": 4.46}}, "atoms_about_M_at_the_top_Å": "Si(M) 0.00 0.00 0.00; C -0.79 -0.38 1.64; C 1.18 1.45 -0.07; H(H) -1.26 0.63 -1.26; H 0.18 0.01 -2.33; Si 0.16 -2.21 -0.93; C(X) -0.70 0.63 -2.23; H 0.70 2.27 0.47; Si 0.40 -1.96 2.03; H -0.45 1.68 -2.36; Si 2.83 0.68 0.44; H -1.47 0.29 -2.92; Br(Y) -2.08 2.67 -0.13; H -2.90 -0.79 -1.65; H -3.72 0.38 0.09; H 1.84 1.82 -2.85; H 1.24 -0.90 -3.91; H 0.03 4.24 0.92; H -0.43 -0.59 -4.31; H -1.68 2.03 -3.53; H 0.16 1.68 -4.44; H -3.52 3.06 -2.28; H -4.95 2.18 -0.18; H -4.30 2.87 1.74; H -1.33 5.32 0.96", "rates": {"25 °C": {"log10_prefactor_per_s": 9.9, "log10_rate_once_there_per_s": -23.0, "log10_rate_at_1_bar_per_s": -23.0, "its_range_over_the_methods": [-27.3, -21.1], "free_energy_of_reaction_eV": -1.13}, "400 °C": {"log10_prefactor_per_s": 10.9, "log10_rate_once_there_per_s": -3.7, "log10_rate_at_1_bar_per_s": -6.6, "its_range_over_the_methods": [-9.4, -5.4], "free_energy_of_reaction_eV": -1.11}, "900 °C": {"log10_prefactor_per_s": 11.1, "log10_rate_once_there_per_s": 2.7, "log10_rate_at_1_bar_per_s": -1.6, "its_range_over_the_methods": [-3.2, -0.9], "free_energy_of_reaction_eV": -1.05}}}}, {"cell": 5, "atoms_M_and_X": [27, 84], "chosen_for": "being typical", "outcome": "The path has 2 saddles.", "over_the_free_gas_and_the_bare_film_eV": {"before the top": {"r²SCAN+rVV10": 0.09, "r²SCAN": 0.43, "rev-vdW-DF2": 0.14, "PBE0-D3(BJ)": -0.04}, "top": {"r²SCAN+rVV10": 1.65, "r²SCAN": 2.0, "rev-vdW-DF2": 1.52, "PBE0-D3(BJ)": 1.66}, "products": {"r²SCAN+rVV10": -1.19, "r²SCAN": -1.14, "rev-vdW-DF2": -1.18, "PBE0-D3(BJ)": -1.22}}, "barrier_eV": {"r²SCAN+rVV10": 1.55, "r²SCAN": 1.57, "rev-vdW-DF2": 1.37, "PBE0-D3(BJ)": 1.7}, "r²SCAN+rVV10": {"zero-point_energies_to_add_eV": {"before the top": 0.04, "top": 0.14, "products": 0.08}, "top's_imaginary_wavenumber_with_the_rest_of_the_film_held_per_cm": 62, "each_step's_start,_saddle_and_end_over_the_path's_start,_at_the_search's_settings,_eV": [[0.0, 1.5, 0.87], [0.87, 1.56, -0.22]], "bare_film": {"M's_neighbours_Å": "C 1.86, C 1.86, C 1.90, C 1.92", "X's_neighbours_Å": "H 1.09, H 1.10, H 1.10, Si 1.86", "angles_at_X_from_M_degrees": [107, 113, 114], "distances_Å": {"M–X": 1.86}, "Bader_charges": {"M": 2.75, "X": -0.76}, "gap_at_Γ_eV": {"r²SCAN+rVV10": 2.84, "PBE0-D3(BJ)": 4.35}}, "before the top": {"distances_Å": {"M–X": 1.86, "M–Y": 4.8, "Y–H": 1.48, "X–H": 3.42}, "Bader_charges": {"M": 2.75, "X": -0.78, "Y": -0.23, "H": 0.2}, "Y's_neighbours_Å": "H 1.48", "gap_at_Γ_eV": {"r²SCAN+rVV10": 2.84, "PBE0-D3(BJ)": 4.34}}, "top": {"distances_Å": {"M–X": 3.19, "M–Y": 3.51, "Y–H": 2.62, "X–H": 1.08}, "Bader_charges": {"M": 2.38, "X": -0.07, "Y": -0.67, "H": 0.09}, "gap_at_Γ_eV": {"r²SCAN+rVV10": 1.27, "PBE0-D3(BJ)": 2.69}}, "products": {"distances_Å": {"M–Y": 2.25}, "Bader_charges": {"M": 2.67, "Y": -0.68}, "Y's_neighbours_Å": "Si 2.25", "gap_at_Γ_eV": {"r²SCAN+rVV10": 2.92, "PBE0-D3(BJ)": 4.42}}, "atoms_about_M_at_the_top_Å": "Si(M) 0.00 0.00 0.00; C 1.56 0.61 0.72; C 0.55 -1.45 -0.99; C -0.51 1.61 -0.76; H -1.35 -0.68 1.91; Si 1.42 1.86 -0.69; Si -0.31 1.04 -2.57; Si 2.19 -0.75 -1.87; H -2.16 0.93 1.94; C(X) -2.16 -0.08 2.35; H -0.24 0.68 3.13; H -2.35 -0.29 -2.52; Br(Y) -3.33 -0.99 -0.53; H -1.70 -2.91 -1.51; H(H) -3.08 -0.58 2.05; H -3.60 1.41 -0.40; H -0.41 -1.99 3.37; H -2.04 -0.07 3.43; H -2.36 -2.69 2.50; H -2.43 2.87 2.76; H -4.86 -1.47 1.18; H -5.09 0.39 1.18; H -4.44 0.67 2.77; C -5.16 1.06 2.05; H -4.06 -0.69 4.41; H -5.31 -2.39 -2.10", "rates": {"25 °C": {"log10_prefactor_per_s": 10.7, "log10_rate_once_there_per_s": -15.5, "log10_rate_at_1_bar_per_s": -25.3, "its_range_over_the_methods": [-31.3, -23.1], "free_energy_of_reaction_eV": -1.07}, "400 °C": {"log10_prefactor_per_s": 11.8, "log10_rate_once_there_per_s": 0.2, "log10_rate_at_1_bar_per_s": -8.4, "its_range_over_the_methods": [-11.1, -7.4], "free_energy_of_reaction_eV": -1.03}, "900 °C": {"log10_prefactor_per_s": 12.1, "log10_rate_once_there_per_s": 5.4, "log10_rate_at_1_bar_per_s": -2.6, "its_range_over_the_methods": [-4.1, -2.0], "free_energy_of_reaction_eV": -0.95}}}}], "run_times": ["r²SCAN+rVV10 relaxation of the film alone, in VASP, 5 runs (144 atoms): 176 to 213 s each on 16 vCPUs (AMD EPYC, Intel Xeon).", "a search for the reaction's paths with the learned potential PET-MAD and D3(BJ), 5 runs (146 atoms): 829 to 2,516 s each on 8 vCPUs (AMD EPYC, Intel Xeon).", "r²SCAN+rVV10 search for the saddle and its two sides, in VASP, with the learned potential PET-MAD choosing the steps, 6 runs (146 atoms): 1,638 to 9,483 s each on 16 vCPUs (AMD EPYC, Intel Xeon).", "r²SCAN+rVV10 relaxation of the products, in VASP, with the learned potential PET-MAD choosing the steps, 12 runs (141 atoms): 166 to 516 s each on 16 vCPUs (AMD EPYC, Intel Xeon).", "single points in r²SCAN+rVV10, then rev-vdW-DF2, then r²SCAN, then PBE0-D3(BJ), in VASP, 24 runs (2 to 146 atoms): 166 to 1,273 s each on 16 vCPUs (AMD EPYC, Intel Xeon).", "r²SCAN+rVV10 vibrations of the reacting atoms, by finite differences, in VASP, 24 runs (141 to 146 atoms): 569 to 2,714 s each on 16 vCPUs (AMD EPYC, Intel Xeon).", "r²SCAN+rVV10 single points with no spin, opposed spins and as a triplet, in VASP, 12 runs (141 to 146 atoms): 416 to 794 s each on 16 vCPUs (AMD EPYC, Intel Xeon).", "r²SCAN+rVV10 relaxation of the film once the gas is taken out, in VASP, with the learned potential PET-MAD choosing the steps, 6 runs (144 atoms): 172 to 347 s each on 16 vCPUs (AMD EPYC, Intel Xeon).", "r²SCAN+rVV10 relaxation and vibrations of the free gas, in VASP, 2 runs (2 to 5 atoms): 370 to 632 s each on 16 vCPUs (AMD EPYC, Intel Xeon)."]}